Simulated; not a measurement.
{"formula": "La4AgIn3", "space_group": "P4/mmm", "property": "magnetic ground state among collinear orders", "method": {"name": "r²SCAN", "program": "dft", "known_error": "On metals with no moment on V to Ni or in an f shell in our tests, it told rightly whether a magnet has a net moment or is an antiferromagnet in 4 of 7, gave moments to 7 of 18 that have no magnetic order, and made weak magnets' moments several times too large. Its competing phases and elements may have used any of our builds. Put on one zero, their energies agreed within 0.13 meV per atom in nine of ten, but about one magnetic run in fifty ended in another state."}, "notes": ["The moments are spins alone, and a site's is that within a sphere whose radius is about 0.4 of its atom's shortest bond.", "A label such as La1 counts that element's sites, in the structure's order.", "The polarisation is averaged over about 0.1 eV."], "caution": "Some of these results are doubtful; see the notes after them.", "values": {"magnetic_order": "ferrimagnetic", "kind_of_order_is_decided_in_this_method": false, "net_moment_μB_per_formula_unit": 0.07, "magnetisation_T": 0.003, "site_moments_μB": {"La1": 0.1, "La2": -0.09}, "spin_polarisation_at_fermi_level_percent": 12, "list_of_orders": [{"order": "weak moments", "energy_meV_per_magnetic_atom": 0}, {"order": "no moments", "energy_meV_per_magnetic_atom": 2.3}]}, "structure": {"cell": {"a": 3.754, "c": 17.074}, "sites": [["La", "2g", 0, 0, 0.1163], ["La", "2g", 0, 0, 0.3714], ["Ag", "1c", 0.5, 0.5, 0], ["In", "1d", 0.5, 0.5, 0.5], ["In", "2h", 0.5, 0.5, 0.2407]], "relaxed_in": "r²SCAN", "starting_structure": "a calculated one from the Alexandria database"}, "ground_state": {"method": "r²SCAN", "program": "dft", "energy_above_hull_meV_per_atom": 21}, "notes_on_the_results": {"notes": ["By their coarse meshes of k-points, the list's energies can be several meV off.", "The magnetic order is undecided, since the lowest states are too close to rank with confidence. The values are for one of them. Spins are parallel out to 3.97 Å, and opposed in all of the La1–La2 pairs at 4.36 Å and in none of the La2–La2 pairs at 4.39 Å. DFT often gives a metal weak moments that the real one lacks, so this one's may not be real.", "No state is clearly lower than this one, of those found from seven collinear starts. The list's distances and energies, per La, are from rougher runs with fewer k-points, on the structure relaxed from parallel spins. With the full k-points, and relaxed only where that promised a gain, the best other state whose large spins aren't parallel, which has no moments, lies 2.8 meV per La higher. One rougher run, whose opposed spins are slight within the atomic spheres, ended 1.3 meV per La below parallel spins, and isn't counted among the other states."]}}